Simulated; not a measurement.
{"formula": "Fr2KLaF6", "space_group": "Fm-3m", "property": "refractive index and optical absorption", "method": {"name": "r²SCAN by independent particles, moved to HSE06's gap, without excitons, local fields, phonons or spin–orbit coupling", "program": "dft", "known_error": "In our tests on 54 crystals with direct gaps over 1.2 eV, it missed the refractive index measured below the gap by 3% on average, while Abbe numbers were about a quarter too high, and absorption near the edge was often only half the measured."}, "notes": ["r²SCAN misplaces the f levels of La, so the transitions from or to them are unreliable.", "The onsets rest on HSE06's gap, which is too narrow in such halides, and leave out excitons, which lower a real edge and so take back part of that error. In our tests on five, that gap lay from 1.5 eV under the measured edge of absorption to 0.3 above it.", "The remaining notes are on the crystal's structure and ground state.", "Nearly all the compounds of Fr from which the hull is built are copies of like elements' compounds, so a missing competing phase is likelier than usual.", "The gap of a halide in r²SCAN is typically 25 to 35% too narrow, by our tests."], "caution": "Some of these results are doubtful; see the notes after them.", "values": {"refractive_index_at_long_wavelengths": 1.51, "electronic_permittivity": 2.28, "refractive_index_at_589_nm": 1.52, "abbe_number": 79, "onset_of_direct_absorption_at_1_per_μm_eV": 8.22, "onset_above_band_gap_eV": 0.43, "onset_of_direct_absorption_at_10_per_μm_eV": 9.1, "direct_absorption_at_589_nm_per_μm": 0, "efficiency_of_an_ideal_solar_cell_0.5_μm_thick_by_direct_absorption_percent": 0.0}, "structure": {"cell": {"a": 9.76}, "sites": [["Fr", "8c", 0.25, 0.25, 0.25], ["K", "4a", 0, 0, 0], ["La", "4b", 0.5, 0.5, 0.5], ["F", "24e", 0.2627, 0, 0]], "relaxed_in": "r²SCAN", "starting_structure": "a guess, made by putting other elements into another crystal's structure, with its cell estimated from like compounds, by learned potentials and a fit to DFT's volumes"}, "ground_state": {"method": "r²SCAN", "program": "dft", "energy_above_hull_meV_per_atom": 15, "magnetic_order": "none"}, "notes_on_the_results": {"notes": ["Every transition is moved up by 1.16 eV, which makes the least direct gap 7.82 eV, as in HSE06. The band gap in HSE06 is 7.79 eV, and without phonons nothing is absorbed between the two.", "The transition across r²SCAN's least direct gap, at Γ, is weak: its Kane energy 2|p|²/m is 0.07 eV, as a mean over polarisations. That is summed over the 3 transitions within about 0.03 eV of the lowest. The first transition at that point whose mean Kane energy is 1 eV or more lies 0.40 eV higher.", "Direct absorption that is under 1 per μm, but can still matter in a thick piece, begins at the least direct gap of 7.82 eV.", "Up to 15 eV, the mean ε₂, smoothed by 0.1 eV, has peaks of 3.8 at 10.5 eV and 4.5 at 14.4 eV.", "Spin–orbit coupling, which is left out, narrows the least direct gap by 0.14 eV, and may move the onsets by as much."]}, "run_times": {"this_property": ["HSE06 single point with band energies, 2 runs (10 atoms, 3×3×3 k-mesh): 4 s (bands at 1 k-point) and 5 s (bands at 3 k-points) on 16 vCPUs (AMD EPYC).", "r²SCAN single point with independent-particle optics, 2 runs (10 atoms, 4×4×4 k-mesh): 15 s (1 k-point for the optics, 43 empty bands) and 97 s (63 empty bands, k·p interpolation between the k-points) on 4 vCPUs (Intel Xeon).", "Together these used 9.9 vCPU-minutes."]}}